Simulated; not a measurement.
{"formula": "GaCrTe3", "space_group": "P2_1/m", "property": "orbital make-up of the electronic states", "method": {"name": "r²SCAN+rVV10, with Löwdin's projections of the states", "program": "our DFT code", "known_error": "In our tests on 61 crystals, our DFT code and VASP agreed within 0.05 eV on a centre and 1 point on a share nine times in ten, but another choice of orbitals often changes a share by 10 to 60% of itself, and typically moves a centre by 0.1 eV, or by 0.3 for an early metal's d and 0.7 for a metal's p."}, "notes": ["Our DFT code projects the states on free atoms' orbitals, made orthogonal by Löwdin's method, and our own script averages over energy, so counts and shares are approximate.", "A shell's centre is the mean energy of the middle 80% of its filled states, over all its element's atoms, and its marks are the means around their 10% and 90% points. Its count includes its share of the bonds, so a formally empty shell has one too.", "Energies are from the valence-band top, and states are counted down to −17 eV. A shell may have gaps between its marks, so its centre is a mean and needn't be a level. Weight in a distant band can pull a mark far out, and the centre too.", "The shares of the highest filled and the lowest empty state are means over any states that are degenerate with them. Those within 0.3 eV can differ, since a flatter band nearby can outweigh that state.", "The rest of the states lies in shells that aren't named, such as most elements' outer s, or in no orbital, as between the atoms. Most metals' empty p shells aren't projected on, so their neighbours' counts and shares take in part of that weight.", "These states are calculated without spin–orbit coupling, which would split Te 5p, and could mix or swap the make-up of the band edges.", "The remaining notes are on the crystal's structure and ground state.", "The ground state's band edges weren't searched for again with spin–orbit coupling, so its gap with that may be too wide. The ground state's two gaps alone don't show whether spin–orbit coupling has inverted the bands.", "r²SCAN+rVV10 can choose the wrong magnetic order, or give one to a crystal that really has none."], "caution": "The crystal's structure or ground state is in some doubt; see the notes after the results.", "values": {"filled_shells": {"Ga 4s": {"electrons_per_atom": 1.2, "centre_eV": -7.31, "lower_mark_eV": -12.3, "upper_mark_eV": -3.6}, "Ga 4p": {"electrons_per_atom": 1.9, "centre_eV": null, "lower_mark_eV": null, "upper_mark_eV": -1.8}, "Cr 3d": {"electrons_per_atom": 4.8, "centre_eV": -2.37, "lower_mark_eV": -4.1, "upper_mark_eV": -1.4}, "Te 5s": {"electrons_per_atom": 1.7, "centre_eV": -11.33, "lower_mark_eV": -12.4, "upper_mark_eV": -7.6}, "Te 5p": {"electrons_per_atom": 4.3, "centre_eV": -2.79, "lower_mark_eV": -5.3, "upper_mark_eV": -1.1}}, "shares_within_0.3_eV_of_the_valence_band_top_percent": {"Te 5p": 91, "Cr 3d": 4, "Ga 4p": 1, "the rest": 3}, "shares_within_0.3_eV_of_the_conduction_band_bottom_percent": {"Cr 3d": 37, "Te 5p": 36, "Ga 4s": 8, "Ga 4p": 8, "Te 5s": 6, "the rest": 5}, "shares_of_the_highest_filled_state_percent": {"Te 5p": 96, "Cr 3d": 1, "Ga 4p": 1, "the rest": 3}, "shares_of_the_lowest_empty_state_percent": {"Cr 3d": 37, "Te 5p": 36, "Ga 4s": 9, "Te 5s": 7, "Ga 4p": 5, "the rest": 5}}, "structure": {"cell": {"a": 6.818, "b": 4.031, "c": 10.867, "beta": 97.38}, "sites": [["Ga", "2e", -0.001, 0.25, 0.2451], ["Cr", "2e", 0.5395, 0.25, 0.6655], ["Te", "2e", 0.2697, 0.25, 0.4495], ["Te", "2e", 0.6209, 0.25, 0.2081], ["Te", "2e", 0.8413, 0.25, 0.8612]], "relaxed_in": "r²SCAN+rVV10", "starting_structure": "a calculated one from the Alexandria database"}, "ground_state": {"method": "r²SCAN+rVV10", "program": "our DFT code", "energy_above_hull_meV_per_atom": 57, "magnetic_order": "antiferromagnetic"}, "notes_on_the_results": {"notes": ["Part of Ga 4p lies far down, among the s bands, which pull its lower mark down to −11.6 eV, and can pull its centre too, which comes out at −5.40 eV, so neither is given as a value.", "The remaining notes are on the crystal's structure and ground state.", "The crystal lies 57 meV per atom above another structure of this formula, one built by analogy with a form of GaCrSe₃, in space group Pnma.", "Calculated moments can open a gap as narrow as this crystal's in one that is really a metal, as r²SCAN's do in TaSe₂, though a real gap may also be wider."]}, "run_times": {"this_property": ["Our DFT code, r²SCAN+rVV10 single point with density of states (20 atoms, 63 k-points, 336-point k-mesh for the density of states, spin-polarised): 2.2 min on 16 vCPUs (AMD EPYC)."]}}